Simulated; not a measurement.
{"formula": "MgTiIn2", "space_group": "P4/mmm", "property": "shifts of the vibrations at Γ with pressure", "method": {"name": "harmonic modes at Γ, from force constants by displacements in r²SCAN, in cells with 2% less and more volume, with the shape and atoms relaxed, in the same magnetic order", "program": "The DFT code, with our own scripts for the modes and their slopes", "known_error": "In our only test on a metal, Sb, the slope was nearly twice the measured one, while in 14 insulators without moments, half of 62 measured slopes, all under 10 cm⁻¹ per GPa, were met within 0.4."}, "notes": ["A Grüneisen parameter is −d ln ν/d ln V, and a slope is that times the frequency over the bulk modulus, both at zero pressure and 0 K.", "In our tests, two codes' Grüneisen parameters differed by up to 0.15 for lines above 170 cm⁻¹, and mostly by up to 0.4 for those from 90 to 150, and none under 90 was compared. For a line near 90 cm⁻¹ that pressure softens fast, they were −5.9 and −4.4.", "In our tests on 20 non-magnetic metals in r²SCAN, 1.5 times the k-points along each axis changed the highest line's Grüneisen parameter by 3% or less in 18, and by 10 and 14% in the other two.", "The k-points can move a metal's low modes far: in our tests a denser mesh raised one by half in one metal, and made a large imaginary one real in another.", "The remaining notes are on the crystal's structure and ground state.", "r²SCAN can give a metal moments that are too large, or that the real one lacks, and can choose the wrong order."], "caution": "Some of these results are doubtful; see the notes after them.", "structure": {"cell": {"a": 4.393, "c": 4.206}, "sites": [["Mg", "1a", 0, 0, 0], ["Ti", "1c", 0.5, 0.5, 0], ["In", "2e", 0, 0.5, 0.5]], "relaxed_in": "r²SCAN", "starting_structure": "a calculated one from the Alexandria database"}, "values": {"highest_mode_slope_cm-1_per_GPa": 5.9, "highest_mode_gruneisen_parameter": 1.7, "least_gruneisen_parameter_of_modes_from_50_cm-1": 1.6, "modes": [{"frequency_cm-1": 105, "symmetry": "B2u", "allowed_in": "neither Raman nor infrared", "gruneisen_parameter": 1.6, "slope_cm-1_per_GPa": 2.3, "kinetic_energy_and_motion": "In 100%"}, {"frequency_cm-1": 125, "symmetry": "Eu", "allowed_in": "infrared", "gruneisen_parameter": 1.7, "slope_cm-1_per_GPa": 3.0, "kinetic_energy_and_motion": "In 90%"}, {"frequency_cm-1": 167, "symmetry": "Eu", "allowed_in": "infrared", "gruneisen_parameter": 1.8, "slope_cm-1_per_GPa": 4.2, "kinetic_energy_and_motion": "Ti 53%, In 25%, Mg 22%"}, {"frequency_cm-1": 202, "symmetry": "A2u", "allowed_in": "infrared", "gruneisen_parameter": 1.96, "slope_cm-1_per_GPa": 5.5, "kinetic_energy_and_motion": "Ti 83%"}, {"frequency_cm-1": 245, "symmetry": "A2u", "allowed_in": "infrared", "gruneisen_parameter": 1.66, "slope_cm-1_per_GPa": 5.6, "kinetic_energy_and_motion": "Mg 88%"}, {"frequency_cm-1": 252, "symmetry": "Eu", "allowed_in": "infrared", "gruneisen_parameter": 1.7, "slope_cm-1_per_GPa": 5.9, "kinetic_energy_and_motion": "Mg 66%, Ti 25%"}], "bulk_modulus_GPa": 73, "percent_change_of_axes_for_1_percent_of_volume": {"a": 0.35, "c": 0.3}}, "ground_state": {"method": "r²SCAN", "program": "dft", "energy_above_hull_meV_per_atom": 0, "magnetic_order": "antiferromagnetic"}, "notes_on_the_results": {"notes": ["If it's really a metal, free electrons largely hide the infrared lines.", "A separate calculation of its harmonic spectrum, by frozen waves, found no imaginary mode at its own wavevectors."]}, "run_times": {"this_property": ["r²SCAN relaxation in a fixed cell, 7 runs (8 atoms, 512 k-points, spin-polarised, 1 step): 7 to 18 s each on 16 vCPUs (AMD EPYC), summing to 69 s.", "r²SCAN finite-difference Γ-point phonons with their ground state, 3 runs (8 atoms, 512 k-points, spin-polarised): 1.8 to 4.5 min each on 16 vCPUs, summing to 8.3 min.", "Together these used 2.5 vCPU-hours."]}}